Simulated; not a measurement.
{"formula": "Mn3CoRh2As3", "space_group": "Amm2", "property": "relaxed structure and formation energy", "method": {"name": "r²SCAN", "program": "dft", "known_error": "On magnetic metals in our tests, it missed measured formation enthalpies by 0.08 eV per atom and volumes by 2% on average. Its competing phases and elements may have used any of our builds. Put on one zero, their energies agreed within 0.13 meV per atom in nine of ten, but about one magnetic run in fifty ended in another state."}, "notes": ["A learned potential took the relaxation's first steps, and DFT finished it. No distortion of lower symmetry was looked for, except any that an order of spins or orbitals brings, so the crystal may be unstable against one.", "The hull is built from a list of measured and predicted phases of these elements, in the same method. Most of those were relaxed by a learned potential and then loosely by DFT, which in a few left the potential's cell as it was.", "In our tests the cohesive energies of 22 transition metals missed by 0.4 eV per atom on average, and a compound carries its elements' errors in proportion.", "The states at the Fermi level are averaged over about 0.1 eV.", "A label such as Mn1 counts that element's sites, in the structure's order.", "Our list of phases has no other structure of this formula, so none was compared.", "The relaxed crystal is itself among the listed phases, one from the Materials Project.", "r²SCAN puts the magnetic metals Cr, Fe and Co too low in energy beside many of their compounds, so one that has been made can seem unstable, most of all where that element is among its competing phases. In our tests, the formation energies of CoSb, Co₂P, Zr₂Co, HfCo₂, FeGe, FeSi and Cr₃Si lay about 0.1 to 0.2 eV per atom above measured ones, but those of Pt's alloys with Cr or Fe (CrPt₃, FePt, FePt₃ and Fe₃Pt) lay about as far below.", "r²SCAN can give a metal moments that are too large, or that the real one lacks, and can choose the wrong order.", "r²SCAN's large moments on Mn made several metals' volumes over 5% too large in our tests."], "structure": {"cell": {"a": 3.68, "b": 11.144, "c": 6.345}, "sites": [["Mn", "2a", 0, 0, 0], ["Mn", "4d", 0, 0.2072, 0.3947], ["Co", "2b", 0.5, 0, 0.3356], ["Rh", "4e", 0.5, 0.1292, 0.7241], ["As", "2a", 0, 0, 0.572], ["As", "4e", 0.5, 0.1621, 0.1051]], "relaxed_in": "r²SCAN", "before_relaxation": {"source": "a calculated one from the Materials Project", "space_group": "Amm2", "cell": {"a": 3.654, "b": 11.188, "c": 6.321}, "sites": [["Mn", "2a", 0, 0, 0], ["Mn", "4d", 0, 0.2021, 0.3826], ["Co", "2b", 0.5, 0, 0.3271], ["Rh", "4e", 0.5, 0.1308, 0.715], ["As", "2a", 0, 0, 0.5677], ["As", "4e", 0.5, 0.1615, 0.0967]]}}, "values": {"formation_energy_eV_per_atom": -0.441, "energy_above_hull_meV_per_atom": 15, "cohesive_energy_eV_per_atom": 4.21, "band_gap_eV": 0.0, "states_at_fermi_level_per_eV_per_atom": 0.57, "unenhanced_sommerfeld_coefficient_mJ_per_K2_per_mol_of_atoms": 1.34, "density_g_per_cm3": 8.35, "volume_Å3_per_atom": 14.45, "magnetic_order": "ferrimagnetic", "kind_of_order_is_decided_in_this_method": true, "net_moment_μB_per_formula_unit": 10.39, "dimensions_of_bonding": 3, "is_polar": true, "nearest_neighbours_Å": {"Co–As": 2.32, "Rh–As": 2.45, "Mn–As": 2.57}, "neighbours": {"Mn1": "5 As (4 at 2.66 and 1 at 2.72 Å), 2 Co at 2.81 Å and 4 Rh at 2.92 Å", "Mn2": "5 As (1 at 2.57, 2 at 2.65 and 2 at 2.70 Å), 4 Rh (2 at 2.81 and 2 at 2.92 Å) and 2 Co at 2.98 Å", "Co": "4 As (2 at 2.32 and 2 at 2.37 Å), 6 Mn (2 at 2.81 and 4 at 2.98 Å) and 2 Rh at 2.85 Å [CoAs₄ tetrahedron, angles 102 to 113°]", "Rh": "4 As (2 at 2.45 and 2 at 2.53 Å), 6 Mn (2 at 2.81 and 4 at 2.92 Å), 1 Co at 2.85 Å and 1 Rh at 2.88 Å [RhAs₄ tetrahedron, angles 93 to 118°]", "As1": "2 Co at 2.37 Å, 4 Rh at 2.53 Å and 3 Mn (2 at 2.57 and 1 at 2.72 Å) [AsCo₂Rh₄Mn₃ tricapped trigonal prism]", "As2": "1 Co at 2.32 Å, 2 Rh at 2.45 Å and 6 Mn (2 at 2.65, 2 at 2.66 and 2 at 2.70 Å)"}, "shortest_distances_of_other_pairs_Å": {"Mn–Mn": 3.31, "Co–Co": 3.68}, "lowest_mixture_of_other_formulas": [{"formula": "MnRhAs", "space_group": "P-62m", "share_of_atoms": 0.667, "formation_energy_eV_per_atom": -0.518, "structure_is_from": "the Materials Project"}, {"formula": "MnCoAs", "space_group": "P4/nmm", "share_of_atoms": 0.333, "formation_energy_eV_per_atom": -0.332, "structure_is_by_analogy": true}], "energy_above_that_mixture_meV_per_atom": 15}, "notes_on_the_results": {"notes": ["Through its 5 As, each Mn shares edges with 6 Mn, 2 Co and 4 Rh, and corners with 10 Mn (Mn–As–Mn 116 to 141°), 2 Co and 4 Rh. Through its 4 As, Co shares edges with 6 Mn and 2 Rh, and corners with 6 Mn, 2 Co (Co–As–Co 102°) and 8 Rh. Through its 4 As, Rh shares edges with 6 Mn, 1 Co and 1 Rh, and corners with 6 Mn, 4 Co and 6 Rh (Rh–As–Rh 93 to 135°).", "The formation energy is relative to antiferromagnetic δ-Mn (lower in r²SCAN than its usual form), ferromagnetic fcc Co (lower in r²SCAN than its usual form), fcc Rh and black As (not its usual form)."]}, "run_times": {"relaxation_and_ground_state": ["r²SCAN single point (9 atoms, 64 k-points, spin-polarised): 5.3 min on 4 vCPUs (Intel Xeon Platinum 8375C).", "r²SCAN single point (18 atoms, 162 k-points, spin-polarised, light settings): 3.8 min on 16 vCPUs (AMD EPYC).", "r²SCAN relaxation, 2 runs (spin-polarised): 67 s (9 atoms, 300 k-points, 6 steps) and 9.3 min (18 atoms, 144 k-points, 9 steps) on 4 vCPUs.", "r²SCAN single point, 11 runs (spin-polarised): from 21 s (9 atoms, 360 k-points, light settings) to 3.4 min (9 atoms, 720 k-points) on 4 vCPUs, summing to 14 min.", "r²SCAN single point, 4 runs (18 atoms, spin-polarised): from 25 s (162 k-points, light settings) to 75 s (384 k-points) on 16 vCPUs, summing to 2.6 min.", "r²SCAN single point with band energies (9 atoms, 768 k-points, bands at 288 k-points, spin-polarised): 73 s on 4 vCPUs (AMD EPYC 9R05).", "Together these used 3.8 vCPU-hours."]}}